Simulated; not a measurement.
{"formula": "Cs3LaF6", "space_group": "C2/m", "property": "effective masses", "method": {"name": "r²SCAN without spin–orbit coupling or phonons, as the bare bands' conductivity masses, averaged over each edge's carriers at 300 K", "program": "The DFT code and BoltzTraP2 26.3.1", "known_error": "We have no test on bands as narrow as its holes', whose masses depend strongly on the functional, and whose real carriers often hop as small polarons, while in our tests the electrons' masses of 12 semiconductors were 8% off HSE06's."}, "notes": ["A carrier's mass is the harmonic mean over directions.", "The distance to the next band is the least at one k-point, among the states within 0.1 eV of the edge.", "The remaining notes are on the crystal's structure and ground state.", "The gap of a halide in r²SCAN is typically 25 to 35% too narrow, by our tests."], "structure": {"cell": {"a": 12.132, "b": 7.045, "c": 7.226, "beta": 124.01}, "sites": [["Cs", "2a", 0, 0, 0], ["Cs", "4i", 0.2459, 0, 0.7273], ["La", "2d", 0, 0.5, 0.5], ["F", "4i", 0.2875, 0, 0.1714], ["F", "8j", 0.0701, 0.2704, 0.3551]], "relaxed_in": "r²SCAN", "starting_structure": "a calculated one from the Alexandria database"}, "values": {"electron_mass_mₑ": 0.52, "electron_masses_by_direction_mₑ": {"at 5° from the normal to the bc plane": 0.47, "along b": 0.51, "at 5° from c": 0.6}, "electron_density_of_states_mass_mₑ": 0.52, "effective_density_of_conduction_states_at_300_K_per_cm3": 9.4e+18, "conduction_bottom_at": "Γ", "distance_to_the_next_conduction_band_eV": 0.88, "hole_mass_mₑ": 4.2, "hole_masses_by_direction_mₑ": {"at 3° from the normal to the bc plane": 2.1, "at 3° from c": 8.1, "along b": 8.7}, "hole_density_of_states_mass_mₑ": 6.7, "effective_density_of_valence_states_at_300_K_per_cm3": 4.4e+20, "valence_top_at": "Γ", "distance_to_the_next_valence_band_eV": 0.01}, "ground_state": {"method": "r²SCAN", "program": "dft", "energy_above_hull_meV_per_atom": 30, "magnetic_order": "none"}, "run_times": {"this_property": ["r²SCAN single point with band energies, 2 runs (10 atoms, 48 k-points): 11 s (bands at 5 k-points) and 21 s (bands at 57 k-points) on 4 vCPUs (Intel Xeon).", "r²SCAN single point with band energies, 4 runs (10 atoms, 48 k-points): from 12 s to 17 s (both of those: bands at 320 k-points) on 16 vCPUs (Intel Xeon), summing to 58 s.", "BoltzTraP2, band interpolation and Boltzmann transport (10 atoms, 8 bands, 583 irreducible k-points): 33 s on 4 vCPUs (AMD EPYC).", "Together these used 20 vCPU-minutes."]}}